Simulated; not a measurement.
{"formula": "C22H20N2O18U2", "space_group": "P-1", "property": "Bader charges", "method": {"name": "r²SCAN+rVV10, with Bader's analysis of the density", "program": "our DFT code", "known_error": "In our tests on over 100 crystals, our DFT code's and VASP's mean charges of an element differed by 0.01 e in the median, and by about 0.3 e at most, in perchlorates, where our DFT code's match a calculation with all the electrons."}, "notes": ["Sites are numbered by element in the order of the structure's list, and are given only where an element's atoms differ by 0.05 e or more.", "A Bader charge is not an oxidation state: in a salt it's usually smaller, and in an alloy it also counts how the atoms share the space.", "Our own script averages the atoms' charges, and gives any maximum of the density on a bond between two like atoms of a non-metal or metalloid to those atoms.", "The values leave out spin–orbit coupling.", "The remaining notes are on the crystal's structure and ground state.", "The gap in r²SCAN+rVV10 is typically 20 to 30% too narrow, by our tests.", "With spin–orbit coupling a gap in r²SCAN+rVV10 is usually too narrow, so it needn't be nearer the real one than the gap without."], "structure": {"cell": {"a": 7.123, "b": 8.565, "c": 11.182, "alpha": 97.7, "beta": 98.05, "gamma": 107.88}, "sites": [["N", "2i", 0.1176, 0.128, 0.3622], ["H", "2i", -0.0031, 0.1567, 0.3229], ["H", "2i", 0.0031, 0.6425, 0.7807], ["H", "2i", 0.0745, 0.2143, 0.5333], ["H", "2i", 0.0878, 0.6317, 0.9324], ["H", "2i", 0.1649, 0.0405, 0.1922], ["H", "2i", 0.1715, 0.5737, 0.4244], ["H", "2i", 0.351, 0.1327, 0.6415], ["H", "2i", 0.4137, 0.4692, 0.6739], ["H", "2i", 0.4397, 0.9459, 0.2814], ["H", "2i", 0.5001, 0.6811, 0.7466], ["U", "2i", 0.3754, 0.2535, 0.9525], ["C", "2i", 0.0839, 0.3612, 0.7519], ["C", "2i", 0.1381, 0.6588, 0.8468], ["C", "2i", 0.1651, 0.1564, 0.4854], ["C", "2i", 0.2147, 0.056, 0.2901], ["C", "2i", 0.2425, 0.5333, 0.8077], ["C", "2i", 0.2585, 0.6237, 0.5983], ["C", "2i", 0.2749, 0.838, 0.874], ["C", "2i", 0.3174, 0.1089, 0.5421], ["C", "2i", 0.3657, 0.5747, 0.7046], ["C", "2i", 0.3682, 0.0064, 0.3429], ["C", "2i", 0.4207, 0.0294, 0.4709], ["O", "2i", 0.0621, 0.6529, 0.3284], ["O", "2i", 0.1243, 0.2376, 0.7867], ["O", "2i", 0.1928, 0.74, 0.6106], ["O", "2i", 0.2025, 0.9535, 0.8649], ["O", "2i", 0.2019, 0.2465, 0.0541], ["O", "2i", 0.2459, 0.5335, 0.49], ["O", "2i", 0.3701, 0.5176, 0.9093], ["O", "2i", 0.4508, 0.7485, 0.1484], ["O", "2i", 0.4617, 0.8647, 0.9072]], "relaxed_in": "r²SCAN+rVV10", "starting_structure": "a measured one from the Crystallography Open Database"}, "values": {"mean_charges_e": {"N": -1.35, "H": 0.21, "U": 3.08, "C": 0.61, "O": -1.18}, "charges_of_unlike_sites_e": {"H1": 0.53, "H2": 0.06, "H3": 0.18, "H4": 0.08, "H5": 0.18, "H6": 0.67, "H7": 0.12, "H8": 0.05, "H9": 0.15, "H10": 0.09, "C1": 1.73, "C2": 0.0, "C3": 0.48, "C4": 0.51, "C5": 0.6, "C6": 1.66, "C7": 1.71, "C8": 0.03, "C9": -0.02, "C10": 0.05, "C11": 0.02, "O1": -1.28, "O2": -1.25, "O3": -1.26, "O4": -1.26, "O5": -0.93, "O6": -1.23, "O7": -1.2, "O8": -0.94, "O9": -1.25}, "mean_basin_volumes_Å3": {"N": 13.4, "H": 4.8, "U": 14.5, "C": 7.7, "O": 16.0}}, "ground_state": {"method": "r²SCAN+rVV10", "program": "our DFT code", "energy_above_hull_meV_per_atom": 169, "magnetic_order": "none"}, "notes_on_the_results": {"notes": ["The basins leave out 4% of the cell, where the density is under 0.001 electrons per bohr³."]}, "run_times": {"this_property": ["Our DFT code, r²SCAN+rVV10 single point with Bader charges (64 atoms, 72 k-points): 1.9 min on 16 vCPUs (AMD EPYC)."]}}